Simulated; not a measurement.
{"formula": "Sb", "space_group": "R-3m", "property": "sound speeds, the Debye temperature, and rough estimates of the thermal conductivity", "method": {"name": "Christoffel's equation for sound, starting from the crystal as relaxed in rev-vdW-DF2", "program": "VASP 6.6.1", "run_in": "rev-vdW-DF2", "by_quantity": ["Debye temperature, longitudinal speed of sound, transverse speed of sound: rev-vdW-DF2, from the elastic constants"], "in_general": "The elastic constants, from strained cells in the ground state's own method, give the speeds and the Debye temperature. Cahill's model gives the conductivity of a glass, and Slack's formula a rough one for the crystal, with no scattering calculated and the anharmonicity guessed from Poisson's ratio. In our test on 51 measured crystals, with r²SCAN's elastic constants, Slack's was typically off by a factor of 2.6, either way. The ground state's own program gives the stresses. Our own scripts fit the elastic constants to them, and apply the published formulas."}, "structure": {"cell": {"a": 4.368, "c": 11.368}, "sites": [["Sb", "6c", 0, 0, 0.2333]], "relaxed_in": "rev-vdW-DF2", "starting_structure": "a measured one from the Crystallography Open Database"}, "values": {"longitudinal_sound_speed_of_a_polycrystal_in_km/s": 3.37, "shear_sound_speed_of_a_polycrystal_in_km/s": 2.02, "Debye_mean_of_the_sound_speeds_in_km/s": 2.13, "highest_sound_speed_in_any_direction_in_km/s": 4.24, "lowest_sound_speed_in_any_direction_in_km/s": 1.52, "acoustic_impedance_of_a_polycrystal_in_MRayl": 21.7, "Debye_temperature_from_the_elastic_constants_in_K": 201, "least_lattice_thermal_conductivity_at_300_K_by_Cahill's_model_in_W/(m_K)": 0.4, "lattice_thermal_conductivity_at_300_K_by_Slack's_formula_in_W/(m_K)": 11.7}, "notes_on_the_results": {"notes": ["Sound, from the elastic constants by VASP's rev-vdW-DF2: in a polycrystal 3.37 km/s lengthwise and 2.02 in shear, from a bulk modulus of 37.8 GPa, a shear modulus of 26.5 GPa and a density of 6.46 g/cm³. Its acoustic impedance is 21.7 MRayl.", "The three waves' speeds in km/s are 3.82, 2.91 and 1.52 along a; 2.55, 2.28 and 2.28 along c. Over all directions they range from 1.52 to 4.24.", "Debye temperature: 201 K, from a mean speed of 2.13 km/s, which is over the single crystal's directions and weights the slowest waves most.", "Cahill's model gives 0.40 W/(m K) at 300 K for the conductivity that its lattice would have as a glass, which is roughly the least that it could have.", "Slack's formula gives 12 W/(m K) at 300 K, for 2 atoms in the primitive cell and a Grüneisen parameter of 1.35, which is only guessed from Poisson's ratio, 0.22. No scattering of phonons was calculated."]}, "run_times": {"this_calculation": ["The learned potential PET-OMat, finite-difference Hessian to precondition DFT's relaxation, 4 runs (2 atoms): 8 to 10 s each on 4 vCPUs (Intel Xeon), summing to 36 s.", "VASP, rev-vdW-DF2 relaxation in a fixed cell for the elastic constants, 4 runs (2 atoms, 19×19×19 k-mesh): from 9.0 min (2 steps) to 12 min (3 steps) on 16 vCPUs, summing to 41 min.", "Together these used 11 vCPU-hours."]}}